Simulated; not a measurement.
{"formula": "Tb2Al", "space_group": "Pnma", "property": "optical response and colour of a metal", "method": {"name": "r²SCAN", "program": "our DFT code", "known_error": "In our tests on 21 metals, its reflectance near 633 nm missed the measured one by 4 percentage points in the median, but by 19 to 28 in copper, TiN and AuAl₂, and in an earlier test by 38 in VN."}, "notes": ["The spectrum is that of independent particles, without local fields or spin–orbit coupling. The free electrons' damping isn't calculated, but taken as 0.1 eV. The transitions between bands are smeared by 0.1 eV, and their lifetimes, which would smooth peaks and dips, are left out.", "A reflectance is a flat surface's at normal incidence, and the colour is that of its mirror reflection in daylight. They and ε are means over polarisations. The film is free-standing and has that mean ε, and the sunlight is AM1.5G. The sphere is far smaller than the wavelength, and a value for a range is a mean over photon energy. The dip is the lowest clear local minimum from 390 to 750 nm, and its place is only rough.", "The 4f electrons of Tb are held in the core, so every transition from or to them is missing.", "The lowest plasmon is taken as the first energy at which ε₁ rises through zero with an ε₂ under 2, or under 5 if that zero is sharp. The strongest peak of energy loss can lie far higher. Over 8 eV ε₁ often grazes zero, so the plasmon can be many eV wide, and another zero could have counted. Its energy hasn't been tested against measurement.", "The remaining notes are on the crystal's structure and ground state.", "Tb is calculated as trivalent, with its 4f electrons held in the core, so their moment and levels are left out. Its PAW file is pslibrary's, regenerated with an added f projector that was set by agreement with VASP."], "caution": "The crystal's structure or ground state is in some doubt; see the notes after the results.", "values": {"unscreened_plasma_energy_of_free_electrons_eV": 2.4, "least_unscreened_plasma_energy_over_polarisations_eV": 2.08, "polarisation_of_plasmon_and_onset": "along c", "lowest_plasmon_eV": 12.91, "interband_onset_eV": null, "reflectance_percent": {"450 nm": 48, "550 nm": 53, "633 nm": 53, "650 nm": 53}, "permittivity_at_633_nm": {"ε1": -0.07, "ε2": 19}, "dip_in_reflectance": {"wavelength_nm": 450, "reflectance_percent": 48}, "interband_ε2": {"0.5 eV": 51, "0.75 eV": 41, "1 eV": 35, "1.25 eV": 32, "1.5 eV": 25, "2 eV": 19, "3 eV": 14, "5 eV": 5.0}, "plasmonic_quality_−ε1/ε2_at_633_nm": 0.0, "colour_CIELAB": {"L*": 78, "a*": -2, "b*": 4, "C*": 5}, "sunlight_absorbed_by_an_opaque_piece_percent": 44, "daylight_through_a_10_nm_film_percent": 25, "width_of_hyperbolic_range_eV": 0.0, "absorption_of_a_small_sphere_in_water_um2_per_um3": {"400 to 700 nm": 17, "700 to 1350 nm": 5.3}, "mean_interband_ε2_from_800_to_2500_nm": 36}, "structure": {"cell": {"a": 6.567, "b": 5.114, "c": 9.479}, "sites": [["Tb", "4c", 0.0253, 0.25, 0.2083], ["Tb", "4c", 0.1911, 0.25, 0.5744], ["Al", "4c", 0.211, 0.25, 0.8975]], "relaxed_in": "r²SCAN", "starting_structure": "a calculated one from the Materials Project"}, "ground_state": {"method": "r²SCAN", "program": "our DFT code", "energy_above_hull_meV_per_atom": 0, "magnetic_order_without_4f_moments": "none"}, "notes_on_the_results": {"notes": ["The free electrons' plasma energy is 2.40 eV (2.3 along a, 2.1 along b and 2.8 along c). The plasmon is given for light polarised along c, where the crystal conducts best. That polarisation's ε₁ first rises through zero at 0.75 eV, but with an ε₂ of 38 that is too damped to count as a plasmon. The lowest zero that is sharp, or has little loss, is the plasmon at 12.91 eV.", "For light polarised along c, the ε₂ of the transitions between bands is already over 1 at 0.3 eV, the lowest energy that is looked at, so no onset is given. A clear window, in which it stays under 1 just above the plasmon, is looked for only where the plasmon lies under 5 eV.", "At 633 nm, by axis, ε is −0.27 + 19i along a, 1.6 + 18i along b and −1.5 + 22i along c. Depending on the polarisation, it reflects 53% along a, 50% along b and 56% along c, a contrast of 6 points.", "The absorption of a small sphere of it in water has no strong, clear peak between 0.5 and 5 eV, but rises to 102 μm² per μm³ by 5 eV. The sphere's plasmon needs ε₁ near −3.5 and a small ε₂.", "From 1.74 eV to 2.30 eV, ε₁ is negative for one polarisation and positive for another, and that is the widest of several such stretches. But to count as hyperbolic it has to be larger in size than ε₂ in both, and no such range is 0.05 eV wide. Within that stretch it comes nearest at 2.20 eV, where ε is −0.48 + 19i along a, 1.5 + 17i along b and −2.8 + 17i along c.", "The remaining notes are on the crystal's structure and ground state.", "Learned potentials relaxed some other structures of this formula and put them higher, and DFT didn't calculate them, so one may still be lower."]}, "run_times": {"this_property": ["Our DFT code, r²SCAN single point with independent-particle optics (12 atoms, 210 k-points, 128 empty bands): 38 min on 4 vCPUs (AMD EPYC)."]}}